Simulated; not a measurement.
{"material": "amorphous Zr₀.₉La₀.₁O₁.₉₅ on SiGe", "family": "amorphous insulators on silicon, germanium and other cubic channels", "design": {"channel": "SiGe", "host": "Zr", "guest": "La", "share": 0.1, "nitrogen": 0}, "what": "one periodic stack of amorphous Zr₀.₉La₀.₁O₁.₉₅ and SiGe(001), with two interfaces", "formula": "La4Zr35Ge44O92Si44", "method": "A stack is periodic, with two abrupt interfaces on SiGe(001), and has no native oxide, interlayer, hydrogen or fixed charge. The insulator has just enough extra anions to take the electrons of the faces' cut bonds. The channel is an unstrained, ordered cell of eight atoms, and not a random alloy. The insulator was melted and quenched between the faces by the learned potential PET-MAD, with every mass set to 25 u, under restraints that keep the channel whole, its back bonds free of anions, the anions apart and the film unpolarised. Then r²SCAN relaxed it for up to about eight steps at one k-point, with the channel's inner planes held, and lined up the two sides by the potentials at their atoms. The insulator's edges are medians over 6 cells of the glass alone, which PET-MAD quenched and r²SCAN relaxed. They are from PBE0 with 1/ε∞ of exact exchange, in one snapshot of PET-MAD's zero-point and 300 K vibrations. The channel's edges are HSE06's at r²SCAN's lattice, with the valence edge raised as spin–orbit coupling raises r²SCAN's. The code is our DFT code, but for the channel's lattice and spin–orbit shift and the glass's ε∞, which are VASP's.", "check_against_measurements": {"summary": "This method failed its check, against internal photoemission from one group on 12 channels and photoemission from seven groups on silicon. Between channels, a change in the insulator's conduction edge over the channel's valence edge was 0.68 eV off (root mean square), where 0.5 was allowed and predicting no change gives 0.70. A change of insulator was 0.69 eV off for electrons, against 0.64, and 0.87 for holes, against 0.92. Without silica, both were about twice as far off as predicting no change. Against internal photoemission, the conduction edges of insulators other than silica lay 0.5 eV too low on silicon, on average, and 0.5 eV too high on germanium. Barriers for holes were 0.7 eV too high on average, and Al₂O₃'s and HfO₂'s on silicon 0.9 to 2.3 eV too high. Nine of the alloy channels weren't compared, SiGe among them. The channel's gap, which the barrier for electrons subtracts, is unchecked, as are the density, the permittivity and the bonds.", "properties": {}}, "caveats": ["The potential feels no long-range field, and it sets where the ions near the interface end up, and so the interface's dipole. Melting eight pairs again in r²SCAN moved their mean barriers by up to 0.7 eV, and the standard errors leave that out.", "A stack has a gap if r²SCAN gives it over 0.3 eV at its one k-point. The others are averaged in, and the mean is unsound if they are the majority.", "By our own rule, a cell is partly crystallised if its cations' strongest Bragg peak is over half a perfect crystal's. Glassy ones have 0.15 to 0.4 of it, and some lie between.", "The hybrid's gaps of these glasses can miss those of real films by about 2 eV either way. Silica's is 9.9 eV against a measured 8.9 (Afanas'ev and Stesmans, 2000)."], "this_stack": {"electron_barrier_ev": 1.983, "hole_barrier_ev": 2.702, "r2scan_gap_at_one_k_point_ev": 1.152}, "mean_of_all_stacks": {"electron_barrier_ev": 1.502, "hole_barrier_ev": 3.181, "percent_with_a_gap": 100.0}, "partly_crystallised": false, "strongest_bragg_peak_of_the_cations": 0.256, "mean_atom_of_the_channel_faces": {"bonds_to_insulator_anions": 2.0, "bonds_to_insulator_cations": 0.0, "bonds_along_the_face": 0.0, "share_with_under_four_bonds": 0.0}, "largest_force_left_ev_angstrom": 0.089, "quench_ps": 13.8, "structure_from_learned_potential": {"lattice_angstrom": [[11.106, 0.0, 0.0], [0.0, 11.106, 0.0], [0.0, 0.0, 32.02]], "sites_fractional": [["Si", 0.9752, 0.9965, 0.4339], ["Ge", 0.2496, 0.2734, 0.4284], ["Si", 0.0267, 0.513, 0.4307], ["Ge", 0.2212, 0.7326, 0.435], ["Si", 0.5198, 0.0086, 0.4408], ["Ge", 0.7391, 0.2223, 0.4334], ["Si", 0.4719, 0.477, 0.4313], ["Ge", 0.7688, 0.7902, 0.4325], ["Si", 0.1211, 0.3855, 0.383], ["Ge", 0.3795, 0.1178, 0.3952], ["Si", 0.1114, 0.8783, 0.3929], ["Ge", 0.3753, 0.6286, 0.3911], ["Si", 0.6185, 0.3701, 0.3928], ["Ge", 0.8761, 0.1207, 0.3856], ["Si", 0.6186, 0.8845, 0.3896], ["Ge", 0.8792, 0.629, 0.394], ["Si", 0.0015, 0.2497, 0.3454], ["Ge", 0.2454, 0.999, 0.3498], ["Si", 0.0006, 0.7497, 0.3477], ["Ge", 0.2533, 0.5073, 0.3443], ["Si", 0.5005, 0.2451, 0.3486], ["Ge", 0.743, 0.0004, 0.3445], ["Si", 0.5032, 0.7509, 0.3481], ["Ge", 0.7463, 0.5013, 0.3502], ["Si", 0.1223, 0.125, 0.3035], ["Ge", 0.3778, 0.375, 0.3035], ["Si", 0.1223, 0.625, 0.3035], ["Ge", 0.3778, 0.875, 0.3035], ["Si", 0.6223, 0.125, 0.3035], ["Ge", 0.8778, 0.375, 0.3035], ["Si", 0.6223, 0.625, 0.3035], ["Ge", 0.8778, 0.875, 0.3035], ["Si", 0.0027, 0.0, 0.2601], ["Ge", 0.2472, 0.25, 0.2601], ["Si", 0.0027, 0.5, 0.2601], ["Ge", 0.2472, 0.75, 0.2601], ["Si", 0.5027, 0.0, 0.2601], ["Ge", 0.7472, 0.25, 0.2601], ["Si", 0.5027, 0.5, 0.2601], ["Ge", 0.7472, 0.75, 0.2601], ["Si", 0.1223, 0.375, 0.2168], ["Ge", 0.3778, 0.125, 0.2168], ["Si", 0.1223, 0.875, 0.2168], ["Ge", 0.3778, 0.625, 0.2168], ["Si", 0.6223, 0.375, 0.2168], ["Ge", 0.8778, 0.125, 0.2168], ["Si", 0.6223, 0.875, 0.2168], ["Ge", 0.8778, 0.625, 0.2168], ["Si", 0.0027, 0.25, 0.1734], ["Ge", 0.2472, 0.0, 0.1734], ["Si", 0.0027, 0.75, 0.1734], ["Ge", 0.2472, 0.5, 0.1734], ["Si", 0.5027, 0.25, 0.1734], ["Ge", 0.7472, 0.0, 0.1734], ["Si", 0.5027, 0.75, 0.1734], ["Ge", 0.7472, 0.5, 0.1734], ["Si", 0.1223, 0.125, 0.1301], ["Ge", 0.3778, 0.375, 0.1301], ["Si", 0.1223, 0.625, 0.1301], ["Ge", 0.3778, 0.875, 0.1301], ["Si", 0.6223, 0.125, 0.1301], ["Ge", 0.8778, 0.375, 0.1301], ["Si", 0.6223, 0.625, 0.1301], ["Ge", 0.8778, 0.875, 0.1301], ["Si", 0.0026, 0.001, 0.0852], ["Ge", 0.2553, 0.2494, 0.0855], ["Si", 0.0064, 0.4973, 0.0871], ["Ge", 0.2495, 0.7541, 0.0867], ["Si", 0.5044, 0.9998, 0.0839], ["Ge", 0.7547, 0.2444, 0.0866], ["Si", 0.5047, 0.4975, 0.0871], ["Ge", 0.7498, 0.7515, 0.0865], ["Si", 0.1324, 0.3794, 0.0435], ["Ge", 0.3943, 0.1382, 0.0384], ["Si", 0.128, 0.8808, 0.0421], ["Ge", 0.3904, 0.635, 0.0461], ["Si", 0.6307, 0.3721, 0.0454], ["Ge", 0.8903, 0.1332, 0.0395], ["Si", 0.6275, 0.8723, 0.0405], ["Ge", 0.896, 0.6371, 0.0455], ["Si", 0.0334, 0.2496, 0.9971], ["Ge", 0.2343, 0.0353, 0.0005], ["Si", 0.0354, 0.734, 0.9991], ["Ge", 0.2476, 0.5286, 0.0036], ["Si", 0.5478, 0.2418, 0.9935], ["Ge", 0.7439, 0.0147, 0.9979], ["Si", 0.5284, 0.7257, 0.998], ["Ge", 0.7478, 0.5202, 0.0079], ["O", 0.6876, 0.0718, 0.6863], ["O", 0.5595, 0.5196, 0.5625], ["La", 0.8824, 0.787, 0.6959], ["Zr", 0.4417, 0.2844, 0.768], ["O", 0.9484, 0.383, 0.5479], ["O", 0.268, 0.7906, 0.4833], ["Zr", 0.9905, 0.2611, 0.4979], ["O", 0.2891, 0.7658, 0.5846], ["O", 0.6015, 0.1719, 0.8529], ["O", 0.3766, 0.1754, 0.813], ["O", 0.9394, 0.5491, 0.8789], ["O", 0.261, 0.5682, 0.6298], ["La", 0.6375, 0.1365, 0.5315], ["Zr", 0.4797, 0.0335, 0.8265], ["O", 0.0251, 0.616, 0.6643], ["O", 0.7127, 0.4269, 0.8821], ["O", 0.8047, 0.2287, 0.485], ["O", 0.011, 0.3561, 0.628], ["Zr", 0.3018, 0.8873, 0.7283], ["O", 0.1339, 0.6334, 0.9852], ["Zr", 0.3695, 0.5838, 0.7774], ["Zr", 0.6906, 0.0731, 0.9012], ["O", 0.7788, 0.5543, 0.5155], ["O", 0.8275, 0.7478, 0.8189], ["Zr", 0.6019, 0.4752, 0.9283], ["O", 0.324, 0.4098, 0.7949], ["Zr", 0.7063, 0.3066, 0.8334], ["O", 0.5242, 0.5363, 0.473], ["O", 0.3275, 0.2708, 0.7164], ["O", 0.8387, 0.4677, 0.7983], ["Zr", 0.8938, 0.5767, 0.5614], ["O", 0.0275, 0.4447, 0.7173], ["Zr", 0.6391, 0.4208, 0.6092], ["Zr", 0.3191, 0.5846, 0.8996], ["O", 0.1233, 0.6087, 0.4503], ["O", 0.0266, 0.309, 0.8713], ["O", 0.928, 0.9473, 0.7398], ["O", 0.9935, 0.6757, 0.7542], ["O", 0.6809, 0.7624, 0.4764], ["Zr", 0.8941, 0.4557, 0.673], ["O", 0.2339, 0.4427, 0.8789], ["O", 0.5293, 0.4046, 0.7201], ["Zr", 0.5841, 0.9706, 0.7298], ["O", 0.7172, 0.8421, 0.7373], ["O", 0.1911, 0.7692, 0.6845], ["O", 0.7779, 0.9697, 0.9463], ["O", 0.3421, 0.9309, 0.8529], ["Zr", 0.6604, 0.2427, 0.6943], ["Zr", 0.1258, 0.6121, 0.7191], ["O", 0.7999, 0.5227, 0.6105], ["O", 0.6352, 0.1316, 0.9757], ["O", 0.4501, 0.9024, 0.6943], ["O", 0.5354, 0.978, 0.8915], ["O", 0.2963, 0.5284, 0.7182], ["O", 0.0127, 0.1659, 0.5526], ["O", 0.4977, 0.5373, 0.638], ["O", 0.5828, 0.3795, 0.7978], ["O", 0.0331, 0.0304, 0.8949], ["Zr", 0.1399, 0.7262, 0.6249], ["O", 0.2937, 0.994, 0.9517], ["O", 0.6434, 0.9892, 0.7951], ["O", 0.5275, 0.3248, 0.9522], ["O", 0.9792, 0.4128, 0.4625], ["Zr", 0.1787, 0.0954, 0.5731], ["O", 0.191, 0.2701, 0.4813], ["O", 0.4788, 0.2588, 0.5254], ["O", 0.8033, 0.3496, 0.7228], ["O", 0.0693, 0.7437, 0.8428], ["Zr", 0.2304, 0.801, 0.8277], ["Zr", 0.3344, 0.3468, 0.5186], ["O", 0.2537, 0.3407, 0.6458], ["O", 0.471, 0.7842, 0.9569], ["O", 0.221, 0.2836, 0.563], ["Zr", 0.9534, 0.3373, 0.7667], ["O", 0.7777, 0.4685, 0.9563], ["O", 0.0226, 0.0966, 0.466], ["O", 0.0818, 0.2046, 0.8024], ["O", 0.7827, 0.3146, 0.6449], ["O", 0.5209, 0.6518, 0.7659], ["O", 0.7942, 0.9885, 0.8621], ["O", 0.9628, 0.7879, 0.9615], ["O", 0.6178, 0.611, 0.9822], ["O", 0.6237, 0.1121, 0.4524], ["O", 0.0754, 0.4597, 0.7994], ["O", 0.3359, 0.0232, 0.5539], ["O", 0.865, 0.7603, 0.5574], ["Zr", 0.3932, 0.4258, 0.6771], ["O", 0.365, 0.3846, 0.4494], ["Zr", 0.9525, 0.6113, 0.8192], ["O", 0.3282, 0.6463, 0.8347], ["O", 0.3295, 0.5111, 0.9576], ["Zr", 0.1613, 0.4311, 0.5997], ["Zr", 0.6215, 0.6305, 0.513], ["O", 0.1573, 0.1078, 0.6322], ["Zr", 0.8076, 0.9113, 0.7936], ["O", 0.8158, 0.0692, 0.5792], ["La", 0.9433, 0.8538, 0.8953], ["Zr", 0.182, 0.3485, 0.8315], ["Zr", 0.4066, 0.6132, 0.5885], ["Zr", 0.1808, 0.2026, 0.6857], ["O", 0.814, 0.2213, 0.8908], ["O", 0.9657, 0.9951, 0.8139], ["O", 0.5575, 0.1627, 0.7425], ["O", 0.2053, 0.0383, 0.7136], ["Zr", 0.8806, 0.2556, 0.591], ["O", 0.4969, 0.5709, 0.8944], ["O", 0.4928, 0.7409, 0.5455], ["O", 0.1881, 0.9295, 0.7833], ["O", 0.2623, 0.7596, 0.9007], ["O", 0.7122, 0.2975, 0.5676], ["O", 0.0944, 0.9356, 0.5584], ["O", 0.8422, 0.2237, 0.8027], ["La", 0.682, 0.5405, 0.7532], ["Zr", 0.3828, 0.8907, 0.9152], ["O", 0.0347, 0.2044, 0.7231], ["O", 0.1285, 0.1465, 0.9832], ["Zr", 0.9578, 0.1383, 0.8558], ["O", 0.9796, 0.3277, 0.9598], ["O", 0.3102, 0.498, 0.5524], ["Zr", 0.9, 0.3959, 0.9076], ["O", 0.253, 0.7221, 0.763], ["O", 0.8758, 0.9016, 0.4524], ["O", 0.7905, 0.5899, 0.6934], ["O", 0.9868, 0.843, 0.6298], ["O", 0.0709, 0.5936, 0.5816], ["Zr", 0.0647, 0.0462, 0.7625], ["O", 0.5449, 0.3051, 0.6468], ["Zr", 0.3575, 0.8601, 0.5306], ["O", 0.4291, 0.9465, 0.7714], ["O", 0.4767, 0.9563, 0.485], ["Zr", 0.9279, 0.9162, 0.5768]]}, "structure_after_r2scan": {"lattice_angstrom": [[11.106, 0.0, 0.0], [0.0, 11.106, 0.0], [0.0, 0.0, 32.02]], "sites_fractional": [["Si", 0.9739, 0.9907, 0.4325], ["Ge", 0.2501, 0.2718, 0.4273], ["Si", 0.0255, 0.5092, 0.4309], ["Ge", 0.2204, 0.7261, 0.4337], ["Si", 0.5176, 0.0041, 0.4403], ["Ge", 0.736, 0.2185, 0.4324], ["Si", 0.4711, 0.4732, 0.4319], ["Ge", 0.7677, 0.7862, 0.4327], ["Si", 0.1197, 0.3826, 0.383], ["Ge", 0.3764, 0.1153, 0.3956], ["Si", 0.1123, 0.873, 0.3927], ["Ge", 0.3747, 0.6238, 0.3911], ["Si", 0.6173, 0.3674, 0.393], ["Ge", 0.8744, 0.1186, 0.3852], ["Si", 0.6177, 0.879, 0.3902], ["Ge", 0.877, 0.6259, 0.3949], ["Si", 0.9999, 0.2481, 0.345], ["Ge", 0.244, 0.9963, 0.3493], ["Si", 0.9984, 0.7469, 0.3477], ["Ge", 0.2515, 0.5046, 0.344], ["Si", 0.4989, 0.2431, 0.3485], ["Ge", 0.7403, 0.9975, 0.3443], ["Si", 0.5012, 0.7484, 0.3476], ["Ge", 0.7454, 0.4994, 0.35], ["Si", 0.1223, 0.125, 0.3035], ["Ge", 0.3778, 0.375, 0.3035], ["Si", 0.1223, 0.625, 0.3035], ["Ge", 0.3778, 0.875, 0.3035], ["Si", 0.6223, 0.125, 0.3035], ["Ge", 0.8778, 0.375, 0.3035], ["Si", 0.6223, 0.625, 0.3035], ["Ge", 0.8778, 0.875, 0.3035], ["Si", 0.0027, 0.0, 0.2601], ["Ge", 0.2472, 0.25, 0.2601], ["Si", 0.0027, 0.5, 0.2601], ["Ge", 0.2472, 0.75, 0.2601], ["Si", 0.5027, 0.0, 0.2601], ["Ge", 0.7472, 0.25, 0.2601], ["Si", 0.5027, 0.5, 0.2601], ["Ge", 0.7472, 0.75, 0.2601], ["Si", 0.1223, 0.375, 0.2168], ["Ge", 0.3778, 0.125, 0.2168], ["Si", 0.1223, 0.875, 0.2168], ["Ge", 0.3778, 0.625, 0.2168], ["Si", 0.6223, 0.375, 0.2168], ["Ge", 0.8778, 0.125, 0.2168], ["Si", 0.6223, 0.875, 0.2168], ["Ge", 0.8778, 0.625, 0.2168], ["Si", 0.0027, 0.25, 0.1734], ["Ge", 0.2472, 0.0, 0.1734], ["Si", 0.0027, 0.75, 0.1734], ["Ge", 0.2472, 0.5, 0.1734], ["Si", 0.5027, 0.25, 0.1734], ["Ge", 0.7472, 0.0, 0.1734], ["Si", 0.5027, 0.75, 0.1734], ["Ge", 0.7472, 0.5, 0.1734], ["Si", 0.1223, 0.125, 0.1301], ["Ge", 0.3778, 0.375, 0.1301], ["Si", 0.1223, 0.625, 0.1301], ["Ge", 0.3778, 0.875, 0.1301], ["Si", 0.6223, 0.125, 0.1301], ["Ge", 0.8778, 0.375, 0.1301], ["Si", 0.6223, 0.625, 0.1301], ["Ge", 0.8778, 0.875, 0.1301], ["Si", 0.0007, 0.0012, 0.0858], ["Ge", 0.2524, 0.25, 0.0859], ["Si", 0.0027, 0.4984, 0.0874], ["Ge", 0.2489, 0.7538, 0.087], ["Si", 0.5015, 0.9999, 0.0843], ["Ge", 0.7538, 0.2445, 0.087], ["Si", 0.503, 0.498, 0.0875], ["Ge", 0.7471, 0.7518, 0.087], ["Si", 0.1244, 0.3755, 0.0442], ["Ge", 0.3879, 0.1357, 0.0387], ["Si", 0.1242, 0.8792, 0.0431], ["Ge", 0.3841, 0.6294, 0.0456], ["Si", 0.6275, 0.3706, 0.0461], ["Ge", 0.8839, 0.1282, 0.0396], ["Si", 0.6214, 0.869, 0.041], ["Ge", 0.8881, 0.6347, 0.0455], ["Si", 0.0272, 0.2422, 0.9985], ["Ge", 0.2302, 0.0289, 0.0009], ["Si", 0.0277, 0.7343, 0.001], ["Ge", 0.237, 0.523, 0.005], ["Si", 0.5416, 0.239, 0.9961], ["Ge", 0.7355, 0.0107, 0.999], ["Si", 0.5231, 0.7208, 0.9986], ["Ge", 0.7437, 0.5155, 0.0076], ["O", 0.6685, 0.0488, 0.6844], ["O", 0.5536, 0.505, 0.5615], ["La", 0.8736, 0.7605, 0.6946], ["Zr", 0.4301, 0.2616, 0.7658], ["O", 0.9508, 0.3688, 0.5492], ["O", 0.2688, 0.7813, 0.4825], ["Zr", 0.9886, 0.2527, 0.4958], ["O", 0.2797, 0.7471, 0.583], ["O", 0.5919, 0.1512, 0.8513], ["O", 0.3651, 0.1535, 0.8114], ["O", 0.9297, 0.5274, 0.878], ["O", 0.251, 0.5479, 0.6283], ["La", 0.6364, 0.1206, 0.5298], ["Zr", 0.4685, 0.0118, 0.8248], ["O", 0.0162, 0.5906, 0.6633], ["O", 0.7022, 0.405, 0.8826], ["O", 0.8047, 0.2231, 0.4833], ["O", 0.0025, 0.3318, 0.6285], ["Zr", 0.2886, 0.8636, 0.7263], ["O", 0.1254, 0.6317, 0.9892], ["Zr", 0.3575, 0.5599, 0.7766], ["Zr", 0.6807, 0.0527, 0.8996], ["O", 0.7734, 0.5326, 0.5138], ["O", 0.8188, 0.7242, 0.8182], ["Zr", 0.598, 0.4643, 0.9288], ["O", 0.3116, 0.3856, 0.7931], ["Zr", 0.6948, 0.2882, 0.8324], ["O", 0.5233, 0.5372, 0.4728], ["O", 0.3165, 0.247, 0.7138], ["O", 0.826, 0.4451, 0.7978], ["Zr", 0.8854, 0.5547, 0.5602], ["O", 0.0181, 0.4191, 0.7168], ["Zr", 0.6292, 0.4015, 0.6073], ["Zr", 0.3089, 0.5649, 0.8985], ["O", 0.1224, 0.6047, 0.4502], ["O", 0.0177, 0.2861, 0.8714], ["O", 0.9181, 0.9217, 0.7385], ["O", 0.9846, 0.649, 0.753], ["O", 0.6845, 0.7563, 0.4779], ["Zr", 0.8848, 0.4311, 0.6723], ["O", 0.2286, 0.4195, 0.8771], ["O", 0.5208, 0.3763, 0.7178], ["Zr", 0.5722, 0.9467, 0.7288], ["O", 0.7064, 0.8191, 0.7357], ["O", 0.1804, 0.7462, 0.6835], ["O", 0.7656, 0.9626, 0.9477], ["O", 0.33, 0.9111, 0.8518], ["Zr", 0.6471, 0.2206, 0.6922], ["Zr", 0.1167, 0.5861, 0.7175], ["O", 0.7928, 0.498, 0.6094], ["O", 0.6283, 0.1289, 0.9789], ["O", 0.4388, 0.877, 0.6933], ["O", 0.5234, 0.96, 0.8904], ["O", 0.2886, 0.5046, 0.7167], ["O", 0.0006, 0.1519, 0.5495], ["O", 0.4879, 0.5151, 0.6369], ["O", 0.5695, 0.3577, 0.7969], ["O", 0.0243, 0.0085, 0.8928], ["Zr", 0.1325, 0.7047, 0.6232], ["O", 0.2862, 0.983, 0.952], ["O", 0.6326, 0.9627, 0.7944], ["O", 0.5171, 0.3211, 0.9548], ["O", 0.9803, 0.4125, 0.4646], ["Zr", 0.1611, 0.0749, 0.5708], ["O", 0.189, 0.2607, 0.4796], ["O", 0.473, 0.2391, 0.528], ["O", 0.7927, 0.3254, 0.722], ["O", 0.0607, 0.7198, 0.8421], ["Zr", 0.2208, 0.7798, 0.8263], ["Zr", 0.3301, 0.3283, 0.5186], ["O", 0.2415, 0.3196, 0.6439], ["O", 0.464, 0.7772, 0.9575], ["O", 0.2111, 0.2638, 0.5613], ["Zr", 0.9418, 0.3132, 0.766], ["O", 0.7732, 0.4648, 0.9556], ["O", 0.0237, 0.0896, 0.4648], ["O", 0.0685, 0.1816, 0.8016], ["O", 0.7709, 0.2919, 0.6442], ["O", 0.5096, 0.6264, 0.7654], ["O", 0.7843, 0.9645, 0.862], ["O", 0.9583, 0.7849, 0.9619], ["O", 0.613, 0.6064, 0.9834], ["O", 0.6224, 0.1072, 0.4516], ["O", 0.0628, 0.4343, 0.7993], ["O", 0.3192, 0.0047, 0.5533], ["O", 0.8396, 0.7366, 0.5588], ["Zr", 0.382, 0.4017, 0.6747], ["O", 0.3664, 0.3787, 0.4507], ["Zr", 0.9431, 0.5874, 0.8182], ["O", 0.3186, 0.6251, 0.8338], ["O", 0.3061, 0.4991, 0.957], ["Zr", 0.1496, 0.4102, 0.5976], ["Zr", 0.6234, 0.6241, 0.5138], ["O", 0.1358, 0.0885, 0.6299], ["Zr", 0.7968, 0.8863, 0.792], ["O", 0.8081, 0.0499, 0.5797], ["La", 0.9352, 0.8315, 0.894], ["Zr", 0.173, 0.3235, 0.831], ["Zr", 0.3995, 0.5955, 0.5874], ["Zr", 0.1664, 0.1808, 0.6835], ["O", 0.8046, 0.2006, 0.8899], ["O", 0.9533, 0.9726, 0.8124], ["O", 0.5483, 0.1387, 0.7428], ["O", 0.1941, 0.0165, 0.7115], ["Zr", 0.875, 0.2373, 0.5901], ["O", 0.4876, 0.5585, 0.8966], ["O", 0.4909, 0.7285, 0.5473], ["O", 0.1758, 0.9052, 0.7813], ["O", 0.2536, 0.7406, 0.9007], ["O", 0.7104, 0.281, 0.5662], ["O", 0.073, 0.9165, 0.5577], ["O", 0.8296, 0.2018, 0.8022], ["La", 0.6701, 0.5157, 0.7515], ["Zr", 0.3704, 0.876, 0.9148], ["O", 0.0221, 0.18, 0.7221], ["O", 0.1244, 0.1413, 0.9846], ["Zr", 0.9467, 0.1167, 0.8544], ["O", 0.9697, 0.3159, 0.9606], ["O", 0.303, 0.478, 0.5524], ["Zr", 0.8912, 0.3744, 0.9071], ["O", 0.2413, 0.6975, 0.7622], ["O", 0.8742, 0.8979, 0.4523], ["O", 0.7809, 0.5654, 0.6921], ["O", 0.9747, 0.8174, 0.6293], ["O", 0.0618, 0.5757, 0.5805], ["Zr", 0.0528, 0.0228, 0.7609], ["O", 0.5336, 0.2833, 0.6439], ["Zr", 0.3567, 0.8461, 0.53], ["O", 0.4164, 0.9233, 0.7702], ["O", 0.478, 0.952, 0.4855], ["Zr", 0.9098, 0.8916, 0.5773]]}, "definitions": "The barrier for holes is the channel's valence edge less the insulator's, and that for electrons is the insulator's conduction edge less the channel's. By our own rule, the glass's valence edge passes over one filled level for every 20 anions, which in oxides usually puts it 0.2 to 0.7 eV under the highest, and with nitrogen can put it further. Its conduction edge passes over up to as many empty levels that are spread over fewer than ten atoms.", "run_times": ["r²SCAN and HSE06 on the channel's crystal in our DFT code (8 atoms): 40 s on 16 vCPUs (AMD EPYC).", "melt, quench and vibrations of the glass with PET-MAD, 6 runs (103 atoms): 1,222 to 3,414 s each on 4 vCPUs (AMD EPYC, Intel Xeon).", "r²SCAN relaxation of the glass in our DFT code, 6 runs (103 atoms): 112 to 885 s each on 16 vCPUs (AMD EPYC, Intel Xeon).", "levels of the glass in our DFT code, once with HSE06 and twice with dielectric-dependent PBE0, 6 runs (103 atoms): 249 to 346 s each on 16 vCPUs (AMD EPYC, Intel Xeon).", "melt and quench of the insulator on the channel with PET-MAD, 10 runs (219 atoms): 599 to 1,039 s each on 16 vCPUs (AMD EPYC, Intel Xeon).", "r²SCAN relaxation of the stack in our DFT code, 10 runs (219 atoms): 155 to 654 s each on 16 vCPUs (Intel Xeon)."]}